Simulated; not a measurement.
{"formula": "K2Cd(CN)4", "space_group": "Fd-3m", "property": "the elastic constants, and the bulk, shear and Young's moduli, in a hybrid", "method": {"name": "small strains in a hybrid, starting from the crystal as relaxed in r²SCAN0", "program": "dft", "run_in": "r²SCAN0", "as_run": ["The DFT code strained the relaxed crystal in r²SCAN0. Its stresses are corrected for a coarse k-mesh by runs of r²SCAN."], "in_general": "The crystal is strained slightly along each independent direction, in the hybrid that relaxed it and its own magnetic order. Each cell's atoms are relaxed on a coarse k-mesh, and r²SCAN's change of stress on a fine one corrects for that, except in a magnetic or correlated insulator, or where a strain nearly closes r²SCAN's gap. The moduli are Hill's means at 0 K. The DFT code relaxes the crystal and each strained cell's atoms, and gives the stresses. Our own scripts combine them and fit the constants."}, "notes": ["The DFT code strained the relaxed crystal in r²SCAN0. Its stresses are corrected for a coarse k-mesh by runs of r²SCAN."], "values": {"bulk_modulus_in_GPa": 17, "shear_modulus_in_GPa": 3, "Young's_modulus_in_GPa": 9}, "structure": {"origin_choice": 2, "cell": {"a": 12.855}, "sites": [["K", "16c", 0, 0, 0], ["Cd", "8b", 0.375, 0.375, 0.375], ["C", "32e", 0.2756, 0.2756, 0.2756], ["N", "32e", 0.2238, 0.2238, 0.2238]], "relaxed_in": "r²SCAN0", "starting_structure": "a calculated one from the Materials Project"}, "notes_on_the_results": {"notes": ["Elastic constants in GPa (atoms relaxed under strains of about 1%): C₁₁ = 22.4, C₁₂ = 14.2, C₄₄ = 2.8.", "A polycrystal, by Hill's mean: bulk modulus 17.0 GPa, shear modulus 3.2 GPa, Young's modulus 9.1 GPa, Poisson's ratio 0.41.", "Held at the hybrid's lattice and not its own, and with its atoms relaxed, r²SCAN gives a bulk modulus of 17.1 GPa and a shear modulus of 2.8 GPa."]}, "run_times": {"this_calculation": ["r²SCAN relaxation in a fixed cell for the elastic constants, 3 runs (22 atoms, 4×4×4 k-mesh, 4 steps): 21 to 44 s each on 16 vCPUs, summing to 87 s.", "r²SCAN0 relaxation in a fixed cell for the elastic constants, 2 runs (22 atoms, 2×2×2 k-mesh): 21 s (3 steps) and 38 s (2 steps) on 16 vCPUs (Intel Xeon).", "r²SCAN single point for the elastic constants, 4 runs (22 atoms): from 29 s (2×2×2 k-mesh) to 63 s (4×4×4 k-mesh) on 4 vCPUs (Intel Xeon), summing to 3.1 min.", "Together these used 51 vCPU-minutes."]}}